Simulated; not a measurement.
{"formula": "Ti3MoZn2", "space_group": "P4/mmm", "property": "Bader charges", "method": {"name": "r²SCAN, with Bader's analysis of the density", "program": "our DFT code", "known_error": "In our tests on over 100 crystals, our DFT code's and VASP's mean charges of an element differed by 0.01 e in the median, and by about 0.3 e at most, in perchlorates, where our DFT code's match a calculation with all the electrons."}, "notes": ["Sites are numbered by element in the order of the structure's list, and are given only where an element's atoms differ by 0.05 e or more.", "A Bader charge is not an oxidation state: in a salt it's usually smaller, and in an alloy it also counts how the atoms share the space.", "Our own script averages the atoms' charges, and gives any maximum of the density on a bond between two like atoms of a non-metal or metalloid to those atoms.", "Electrons between the atoms, as in an electride, count as an atom's unless the density has a maximum there.", "The remaining notes are on the crystal's structure and ground state.", "r²SCAN can give a metal moments that are too large, or that the real one lacks, and can choose the wrong order."], "caution": "The crystal's structure or ground state is in some doubt; see the notes after the results.", "values": {"mean_charges_e": {"Ti": 1.11, "Mo": -1.25, "Zn": -1.04}, "charges_of_unlike_sites_e": {"Ti1": 1.07, "Ti2": 1.13}, "mean_basin_volumes_Å3": {"Ti": 11.5, "Mo": 21.2, "Zn": 18.9}}, "structure": {"cell": {"a": 3.194, "c": 9.179}, "sites": [["Ti", "1a", 0, 0, 0], ["Ti", "2g", 0, 0, 0.3404], ["Mo", "1d", 0.5, 0.5, 0.5], ["Zn", "2h", 0.5, 0.5, 0.1704]], "relaxed_in": "r²SCAN", "starting_structure": "a calculated one from the Alexandria database"}, "ground_state": {"method": "r²SCAN", "program": "our DFT code", "energy_above_hull_meV_per_atom": 12, "magnetic_order": "antiferromagnetic"}, "notes_on_the_results": {"notes": ["The remaining notes are on the crystal's structure and ground state.", "Another structure of this formula, one built by analogy with a form of Hf₃MoZn₂, in space group Cmmm, lies 10 meV per atom below the crystal.", "In its magnetic order, a distortion strains the crystal by up to 0.6%, which is averaged out in the structure that is given."]}, "run_times": {"this_property": ["Our DFT code, r²SCAN single point with Bader charges (12 atoms, 486 k-points, spin-polarised): 40 s on 16 vCPUs (AMD EPYC)."]}}